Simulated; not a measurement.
{"formula": "CdTe", "space_group": "F-43m", "property": "a dopant's or impurity's charge states, levels and formation energy", "of": {"defect": "interstitial Ta"}, "series": ["Guests between the atoms in CdTe (F-43m)", "Ta between the atoms in different crystals"], "results": {"r²SCAN+rVV10": {"method": {"name": "r²SCAN+rVV10 supercell at one k-point, searched from several starting structures in PBEsol, with more supplied afterwards, corrected for its size, and set against HSE06's band edges, with the energies of the states that are stable or nearly so from a larger supercell of 128 atoms at four k-points", "program": "VASP 6.6.1 for the supercells and the alignment of the band edges, and our DFT code for the host's permittivities, gap in HSE06 and competing phases, with our own scripts for the search, the relaxations and the size correction", "known_error": "As it's run here, against 10 measured levels of interstitials (all in Si or Ge), this method was 0.08 eV off on average, or 7% of the gap (18% at worst), where guessing mid-gap is 27% off. Any that it didn't find in the gap (2) count as at its edge. That passed our mark. As it's run here, against 33 measured levels of 4d and 5d metals on a site (21 in Si or Ge), this method was 0.18 eV off on average, or 14% of the gap (35% at worst), and mostly too high, where guessing mid-gap is 26% off. Any that it didn't find in the gap (5) count as at its edge. That passed our mark. The tests of the method as it's run here weren't blind: the calculation, and our rules for which values count, were refined after results on those cases had been seen, though nothing was fitted to them. Formation energies were checked only for 8 interstitial 3d metals in Si, and were 0.43 eV (16%) from measured ones on average, and mostly too low.", "formation_energies": "They are VASP's, all lowered by 0.03 eV, which is our DFT code's difference from it on single points at a charge of +1, each with its own elements. That is because VASP's PAW files here are lighter."}, "values": {"host_band_gap_in_HSE06_eV": 1.57, "stable_charges": [4, 3, 2, 1, 0], "further_charges_may_be_stable": true, "transition_levels": [{"charges": "+4/+3", "above_valence_band_eV": 0.01, "below_conduction_band_eV": 1.57}, {"charges": "+3/+2", "above_valence_band_eV": 0.35, "below_conduction_band_eV": 1.22}, {"charges": "+2/+1", "above_valence_band_eV": 0.72, "below_conduction_band_eV": 0.86}, {"charges": "+1/0", "above_valence_band_eV": null, "below_conduction_band_eV": null}], "formation_energy_with_fermi_level_at_valence_band_top_eV": {"+5": 1.91, "+4": 1.58, "+3": 1.59, "+2": 1.94, "+1": 2.66, "0": null}, "formation_energy_with_fermi_level_in_mid_gap_eV": 3.45, "growth_for_these_energies": {"favours_the_defect": "most", "chemical_potentials_from_elements_at_0_K_eV": {"Ta": 0.0}, "in_equilibrium_with": ["elemental Ta"]}, "unpaired_electrons": {"+4": 1, "+3": 0, "+2": 3, "+1": 2}, "capture_of_a_carrier": {"charge_before": 2, "captures": "electron", "zero_phonon_line_eV": 0.86, "relaxation_energy_eV": 1.25, "mean_phonon_energy_meV": null, "huang_rhys_factor": null, "classical_barrier_to_nonradiative_capture_eV": null, "emission_peak_if_radiative_eV": null, "emission_width_at_300_K_eV": null}}, "bader_charges": {"method": "Bader's partition of r²SCAN+rVV10's density in our DFT code, on VASP's structures and spins, in units of e. They are usually much smaller than formal charges.", "by_the_cell's_charge": {"+4": {"guest": 1.33, "nearest_neighbours": [{"element": "Te", "count": 4, "mean_charge": -0.6, "in_the_perfect_crystal": -0.61}]}, "+3": {"guest": 1.36, "nearest_neighbours": [{"element": "Cd", "count": 1, "mean_charge": 0.37, "in_the_perfect_crystal": 0.61}, {"element": "Te", "count": 4, "mean_charge": -0.63, "in_the_perfect_crystal": -0.61}]}, "+2": {"guest": 1.01, "nearest_neighbours": [{"element": "Cd", "count": 4, "mean_charge": 0.58, "in_the_perfect_crystal": 0.61}, {"element": "Te", "count": 6, "mean_charge": -0.65, "in_the_perfect_crystal": -0.61}]}, "+1": {"guest": 1.14, "nearest_neighbours": [{"element": "Cd", "count": 1, "mean_charge": 0.16, "in_the_perfect_crystal": 0.61}, {"element": "Te", "count": 4, "mean_charge": -0.66, "in_the_perfect_crystal": -0.61}]}}}, "second_code": {"method": "Our DFT code repeated the stable states in r²SCAN+rVV10 as single points on VASP's structures and spins, with its own PAW files and its own energies of the elements. It then searched each for a lower electronic state, with the spin free and the atoms held. The structures, the band edges, any change in a larger supercell and any hydrogen-like estimate are taken from the first calculation, so those aren't checked.", "levels_above_valence_band": {"(+4/+3)": {"VASP_eV": 0.01, "dft_eV": 0.06, "difference_as_percent_of_the_gap": 3.0}, "(+3/+2)": {"VASP_eV": 0.35, "dft_eV": 0.33, "difference_as_percent_of_the_gap": -1.7}, "(+2/+1)": {"VASP_eV": 0.72, "dft_eV": 0.76, "difference_as_percent_of_the_gap": 2.7}}, "formation_energy_from_the_elements_in_mid_gap": {"VASP_eV": 3.48, "dft_eV": 3.45, "difference_as_percent": -0.9}, "search_by_charge": {"+4": "It found no state more than 0.05 eV lower.", "+3": "It found no state more than 0.05 eV lower.", "+2": "It found no state more than 0.05 eV lower.", "+1": "It found no state more than 0.05 eV lower."}}, "g0w0": {"method": "Our DFT code ran G₀W₀ from r²SCAN, without spin–orbit coupling, on the host's own cell, with a k-mesh of 4×4×4, and on the defect's closed shells, with the supercell's 54 sites and one k-point. A closed shell's quasiparticle gives the level with the atoms held, and our own code corrects that for the cell's size, taking its charge as a point. VASP's energy of the relaxation that follows is added where an electron leaves, and subtracted where one arrives. A level that takes several electrons at once is the mean of its steps. These levels weren't converged in the cell's size or checked against measurements, and a d or f level can depend strongly on the functional from which G₀W₀ starts.", "host's_gap_eV": 1.75, "levels": {"(+4/+3)": {"r²SCAN+rVV10's_level_as_percent_of_HSE06's_gap": 1, "G₀W₀'s_level_above_its_valence_band_eV": 0.12, "as_percent_of_its_gap": 7, "steps": [{"from_charge": 3, "to_charge": 4, "G₀W₀'s_level_with_the_atoms_held_eV": -0.21, "r²SCAN+rVV10's_relaxation_energy_eV": 0.15, "change_in_a_larger_supercell_eV": 0.18, "doubt": "The guest has a host atom's site at a charge of +3 but not at +4, so this relaxation energy includes that rearrangement."}]}}}}, "HSE06": {"method": {"name": "HSE06 supercell at one k-point, with the atoms relaxed from where r²SCAN+rVV10 left them after a search in PBEsol, and also from where the other hybrid did, and from the structures that were supplied afterwards, and corrected for its size, with r²SCAN+rVV10's changes of energy in a larger supercell of 128 atoms at four k-points", "program": "Our DFT code, after the semilocal runs in VASP 6.6.1, with our own scripts for the search, the relaxations and the size correction", "known_error": "As it's run here, against 9 measured levels of interstitials (all in Si or Ge), this method was 0.13 eV off on average, or 12% of the gap (28% at worst), where guessing mid-gap is 26% off. Any that it didn't find in the gap (2) count as at its edge. That missed our pass mark, since it lacked over a fifth of the levels. It gave no value for 1 more. As it's run here, against 33 measured levels of 4d and 5d metals on a site (21 in Si or Ge), this method was 0.12 eV off on average, or 10% of the gap (32% at worst), and mostly too high, where guessing mid-gap is 26% off. Any that it didn't find in the gap (6) count as at its edge. That passed our mark. The tests of the method as it's run here weren't blind: the calculation, and our rules for which values count, were refined after results on those cases had been seen, though nothing was fitted to them."}, "values": {"host_band_gap_eV": 1.57, "stable_charges": [4, 3, 2, 1, 0], "further_charges_may_be_stable": true, "transition_levels": [{"charges": "+4/+3", "above_valence_band_eV": 0.15, "below_conduction_band_eV": 1.42}, {"charges": "+3/+2", "above_valence_band_eV": 0.16, "below_conduction_band_eV": 1.41}, {"charges": "+2/+1", "above_valence_band_eV": 0.95, "below_conduction_band_eV": 0.62}, {"charges": "+1/0", "above_valence_band_eV": null, "below_conduction_band_eV": null}], "capture_of_a_carrier": {"check_of_the_relaxation_energy": {"method": "r²SCAN+rVV10 in VASP, on its own structures, corrected for each cell's size", "in_the_first_supercell_at_one_k_point_eV": 0.09, "in_128_atoms_with_four_k_points_eV": 0.22}, "doubt": "In r²SCAN+rVV10 a larger supercell with four k-points makes the relaxation energy 144% higher. Neither cell's value is known to be right. This capture's own is the first cell's, so it and the distance, Huang–Rhys factor, barrier and emission that go with it can't be trusted. The zero-phonon line doesn't depend on it.", "charge_before": 1, "captures": "hole", "zero_phonon_line_eV": 0.95, "relaxation_energy_eV": 0.29, "mean_phonon_energy_meV": null, "huang_rhys_factor": null, "classical_barrier_to_nonradiative_capture_eV": null, "emission_peak_if_radiative_eV": null, "emission_width_at_300_K_eV": null}}}, "DD-RSH-CAM": {"method": {"name": "DD-RSH-CAM supercell at one k-point, with the atoms relaxed from where r²SCAN+rVV10 left them after a search in PBEsol, and also from where the other hybrid did, and from the structures that were supplied afterwards, and corrected for its size, with r²SCAN+rVV10's changes of energy in a larger supercell of 128 atoms at four k-points", "program": "Our DFT code, after the semilocal runs in VASP 6.6.1, with our own scripts for the search, the relaxations and the size correction", "known_error": "As it's run here, against 9 measured levels of interstitials (all in Si or Ge), this method was 0.23 eV off on average, or 20% of the gap (54% at worst), and mostly too high, where guessing mid-gap is 26% off. Any that it didn't find in the gap (2) count as at its edge. That missed our pass mark, since it lacked over a fifth of the levels. It gave no value for 1 more. As it's run here, against 31 measured levels of 4d and 5d metals on a site (21 in Si or Ge), this method was 0.17 eV off on average, or 13% of the gap (32% at worst), and mostly too high, where guessing mid-gap is 25% off. Any that it didn't find in the gap (6) count as at its edge. That passed our mark. It gave no value for 2 more. The tests of the method as it's run here weren't blind: the calculation, and our rules for which values count, were refined after results on those cases had been seen, though nothing was fitted to them."}, "values": {"host_band_gap_eV": 1.96, "stable_charges": [3, 2, 1, 0], "further_charges_may_be_stable": true, "transition_levels": [{"charges": "+3/+2", "above_valence_band_eV": 0.4, "below_conduction_band_eV": 1.56}, {"charges": "+2/+1", "above_valence_band_eV": 1.27, "below_conduction_band_eV": 0.69}, {"charges": "+1/0", "above_valence_band_eV": null, "below_conduction_band_eV": null}], "capture_of_a_carrier": {"check_of_the_relaxation_energy": {"method": "r²SCAN+rVV10 in VASP, on its own structures, corrected for each cell's size", "in_the_first_supercell_at_one_k_point_eV": 0.09, "in_128_atoms_with_four_k_points_eV": 0.22}, "doubt": "In r²SCAN+rVV10 a larger supercell with four k-points makes the relaxation energy 144% higher. Neither cell's value is known to be right. This capture's own is the first cell's, so it and the distance, Huang–Rhys factor, barrier and emission that go with it can't be trusted. The zero-phonon line doesn't depend on it.", "charge_before": 1, "captures": "hole", "zero_phonon_line_eV": 1.27, "relaxation_energy_eV": 0.35, "mean_phonon_energy_meV": null, "huang_rhys_factor": null, "classical_barrier_to_nonradiative_capture_eV": null, "emission_peak_if_radiative_eV": null, "emission_width_at_300_K_eV": null}}}}, "agreement": "The functionals r²SCAN+rVV10, HSE06 and DD-RSH-CAM agree that this defect can turn positive (a donor level), but not on its charges: in r²SCAN+rVV10 and HSE06 it is stable at a charge of +4, +3, +2, +1 and 0; in DD-RSH-CAM at +3, +2, +1 and 0. A level counts here however deep it is, and needn't dope the crystal. Further charges may be stable in each. Of the levels that can be compared, (+2/+1) differs most: r²SCAN+rVV10, HSE06 and DD-RSH-CAM put it 46%, 61% and 65% of the way up their gaps, and differ by 19% of the gap. Levels that aren't settled in r²SCAN+rVV10, HSE06 and DD-RSH-CAM are left out of this comparison, and may differ more. These results aren't independent: they share the structures that were supplied, the hybrids otherwise start from r²SCAN+rVV10's structures and spins, or from each other's, and try no other charge, and r²SCAN+rVV10 takes HSE06's band edges. At a charge of +3 the two hybrids ended in different structures. Each tried the other's only where its notes say so, and no value of r²SCAN+rVV10's comes from either. At a charge of +3 their spins differ, with a net moment of 0 μB in r²SCAN+rVV10, 2 μB in HSE06 and 2 μB in DD-RSH-CAM.", "formation_energy_from_the_elements_in_mid_gap": {"about": "The guest comes from its element at 0 K, and any atom that it replaces returns to its own, so no compound limits their chemical potentials. The Fermi level is in the middle of HSE06's gap, and each method has its own lowest charge there. The elements have r²SCAN's structures and magnetic orders in each method, but for weak moments and moves worth under 0.05 eV, and any change that r²SCAN found in a larger supercell is added in each, unless the notes on HSE06 say otherwise. Unless it's noted otherwise, the r²SCAN and rev-vdW-DF2 values are VASP's, shifted by our DFT code's difference from it on single points in r²SCAN. The HSE06 value comes from the same code and supercells as its levels, with no dispersion forces. The rev-vdW-DF2 value comes from single points in VASP on r²SCAN's structures and spins, at each charge within 0.5 eV of the lowest in r²SCAN. HSE06's and rev-vdW-DF2's formation energies haven't been checked against measurements. The charge in mid-gap is +1 in r²SCAN+rVV10, +2 in HSE06, +1 in rev-vdW-DF2. HSE06's value rests on elemental Ta, and a hybrid is poorly suited to a metal with partly filled d bands.", "r²SCAN+rVV10": {"program": "VASP, shifted towards our DFT code", "charge": 1, "energy_eV": 3.45}, "HSE06": {"program": "our DFT code", "charge": 2, "energy_eV": 3.39, "by_charge_with_fermi_level_at_valence_band_top_eV": {"+4": 1.5, "+3": 1.65, "+2": 1.81, "+1": 2.77}}, "rev-vdW-DF2": {"program": "VASP, shifted towards our DFT code", "charge": 1, "energy_eV": 3.56}, "agreement": {"on_the_sign": "they agree", "spread_eV": 0.17, "spread_as_percent_of_the_mean_size": 5}}, "explaining_quantities": {"about": "These are for the first supercell, and the charges that came out stable, except those whose energy is only an estimate. Each functional relaxes from the last one's structure, and stops once it's predicted to gain under 8 meV more (16 in r²SCAN, after its first step), so distances may be a few hundredths of an Å off its own minimum, or still the last one's. One k-point can split bonds that should be equal, by as much as 6% for a soft centre in a narrow gap, and so a splitting of that size doesn't show a real distortion. A guest's move off its site may be false too. Orbitals are Kohn–Sham ones at the supercell's one k-point, which misses the band edges, and count from that functional's own valence-band top with no correction for the cell's charge, so they aren't transition levels. The nearest atoms needn't all be bonded.", "host_band_edges_on_r²SCAN+rVV10's_structure_with_the_mean_potentials_aligned": {"r²SCAN+rVV10": {"valence_band_top_eV": 0.0, "conduction_band_bottom_eV": 1.17}, "HSE06": {"valence_band_top_eV": -0.25, "conduction_band_bottom_eV": 1.32}}, "host_static_permittivity_in_r²SCAN_principal_values": [10.4, 10.4, 10.4], "r²SCAN+rVV10": {"moments_and_shares": "within VASP's atomic spheres", "by_charge": {"+4": {"nearest_atoms_Å": {"Te": [2.68, 2.68, 2.75, 2.75]}, "largest_move_of_a_host_atom_Å": 0.52, "the_cell's_moment_μB": 1, "moment_on_the_guest_μB": 0.69, "highest_filled_orbital": {"eV": 0.3, "percent_on_the_guest": 65}, "lowest_empty_orbital": {"eV": 0.89, "percent_on_the_guest": 72}}, "+3": {"nearest_atoms_Å": {"Te": [2.66, 2.68, 2.75, 2.76], "Cd": [2.86]}, "largest_move_of_a_host_atom_Å": 3.07, "the_cell's_moment_μB": 0, "highest_filled_orbital": {"eV": 0.39, "percent_on_the_guest": 43}, "lowest_empty_orbital": {"eV": 0.96, "percent_on_the_guest": 71}}, "+2": {"nearest_atoms_Å": {"Cd": [3.1, 3.11, 3.11, 3.12], "Te": [3.12, 3.12, 3.13, 3.14, 3.15, 3.16]}, "largest_move_of_a_host_atom_Å": 0.3, "the_cell's_moment_μB": 3, "moment_on_the_guest_μB": 1.82, "highest_filled_orbital": {"eV": 0.37, "percent_on_the_guest": 69}, "lowest_empty_orbital": {"eV": 1.86, "percent_on_the_guest": 14}}, "+1": {"nearest_atoms_Å": {"Te": [2.76, 2.77, 2.77, 2.78], "Cd": [2.78]}, "largest_move_of_a_host_atom_Å": 3.03, "the_cell's_moment_μB": 2, "moment_on_the_guest_μB": 1.25, "highest_filled_orbital": {"eV": 0.72, "percent_on_the_guest": 68}, "lowest_empty_orbital": {"eV": 1.88, "percent_on_the_guest": 33}}}}, "HSE06": {"moments_and_shares": "Hirshfeld's and Voronoi's, in our DFT code", "by_charge": {"+4": {"nearest_atoms_Å": {"Te": [2.66, 2.66, 2.72, 2.72]}, "largest_move_of_a_host_atom_Å": 0.49, "the_cell's_moment_μB": 1, "moment_on_the_guest_μB": 0.8, "highest_filled_orbital": {"eV": 0.24, "percent_on_the_guest": 48}, "lowest_empty_orbital": {"eV": 1.46, "percent_on_the_guest": 56}}, "+3": {"nearest_atoms_Å": {"Te": [2.73, 2.74, 2.76, 2.78], "Cd": [3.2, 3.33]}, "largest_move_of_a_host_atom_Å": 0.43, "the_cell's_moment_μB": 2, "moment_on_the_guest_μB": 1.45, "highest_filled_orbital": {"eV": 0.55, "percent_on_the_guest": 50}, "lowest_empty_orbital": {"eV": 1.8, "percent_on_the_guest": 42}}, "+2": {"nearest_atoms_Å": {"Te": [3.1, 3.1, 3.11, 3.11, 3.12, 3.13], "Cd": [3.1, 3.11, 3.11, 3.12]}, "largest_move_of_a_host_atom_Å": 0.3, "the_cell's_moment_μB": 3, "moment_on_the_guest_μB": 2.24, "highest_filled_orbital": {"eV": 0.33, "percent_on_the_guest": 55}, "lowest_empty_orbital": {"eV": 2.33, "percent_on_the_guest": 10}}, "+1": {"nearest_atoms_Å": {"Te": [2.77, 2.78, 2.78, 2.79], "Cd": [2.77]}, "largest_move_of_a_host_atom_Å": 3.02, "the_cell's_moment_μB": 2, "moment_on_the_guest_μB": 1.57, "highest_filled_orbital": {"eV": 0.85, "percent_on_the_guest": 15}, "lowest_empty_orbital": {"eV": 2.36, "percent_on_the_guest": 16}}}}, "DD-RSH-CAM": {"moments_and_shares": "Hirshfeld's and Voronoi's, in our DFT code", "by_charge": {"+3": {"nearest_atoms_Å": {"Te": [2.72, 2.72, 2.76, 2.76], "Cd": [3.23]}, "largest_move_of_a_host_atom_Å": 3.23, "the_cell's_moment_μB": 2, "moment_on_the_guest_μB": 1.51, "highest_filled_orbital": {"eV": 0.22, "percent_on_the_guest": 47}, "lowest_empty_orbital": {"eV": 2.04, "percent_on_the_guest": 15}}, "+2": {"nearest_atoms_Å": {"Te": [3.09, 3.09, 3.09, 3.1, 3.11, 3.11], "Cd": [3.12, 3.13, 3.13, 3.14]}, "largest_move_of_a_host_atom_Å": 0.32, "the_cell's_moment_μB": 3, "moment_on_the_guest_μB": 2.27, "highest_filled_orbital": {"eV": 0.22, "percent_on_the_guest": 53}, "lowest_empty_orbital": {"eV": 2.72, "percent_on_the_guest": 12}}, "+1": {"nearest_atoms_Å": {"Te": [2.77, 2.78, 2.78, 2.78], "Cd": [2.79]}, "largest_move_of_a_host_atom_Å": 3.02, "the_cell's_moment_μB": 2, "moment_on_the_guest_μB": 1.61, "highest_filled_orbital": {"eV": 0.99, "percent_on_the_guest": 16}, "lowest_empty_orbital": {"eV": 2.73, "percent_on_the_guest": 17}}}}}, "structure": {"host": {"relaxed_in": "r²SCAN+rVV10", "relaxed_by": "our DFT code", "cell": {"a": 6.517}, "sites": [["Cd", "4a", 0, 0, 0], ["Te", "4c", 0.25, 0.25, 0.25]], "starting_structure": "a measured one from the Crystallography Open Database"}, "defect_in_r²SCAN+rVV10": {"supercell_vectors_Å": [[9.775, 0.0, -9.775], [0.0, 9.775, -9.775], [9.775, 9.775, 0.0]], "the_16_nearest_atoms_from_the_guest_by_charge_Å": {"+4": [["Te", 1.47, 1.61, -1.56], ["Te", 1.46, -1.57, 1.6], ["Te", -1.84, 1.45, 1.44], ["Te", -1.83, -1.46, -1.44], ["Cd", -0.19, -0.03, -3.38], ["Cd", -0.21, -3.42, -0.03], ["Cd", 3.43, 0.04, 0.04], ["Cd", -0.25, 0.1, 3.43], ["Cd", -0.23, 3.47, 0.09], ["Cd", -3.95, 0.01, 0.02], ["Te", 4.77, -1.66, -1.65], ["Te", 1.46, -1.67, -4.83], ["Te", 1.45, -4.88, -1.66], ["Te", 1.46, 1.67, 4.88], ["Te", 1.47, 4.87, 1.71], ["Te", 4.8, 1.7, 1.73]], "+3": [["Te", 1.49, 1.54, 1.58], ["Te", -1.55, -1.51, 1.57], ["Te", -1.73, 1.77, -1.19], ["Te", 1.78, -1.75, -1.18], ["Cd", 0.01, -0.01, -2.86], ["Cd", 0.07, -3.39, -3.05], ["Cd", -3.4, 0.09, -3.06], ["Cd", 3.42, -0.04, -3.04], ["Cd", -0.05, 3.45, -3.07], ["Cd", -3.3, -3.29, 0.07], ["Cd", 3.3, 3.31, 0.09], ["Cd", 0.02, -3.21, 3.44], ["Cd", 3.24, 0.0, 3.46], ["Cd", -3.24, 0.07, 3.46], ["Cd", -0.05, 3.28, 3.49], ["Cd", -3.42, 3.42, 0.46]], "+2": [["Cd", -1.78, 1.81, -1.78], ["Cd", 1.79, -1.82, -1.77], ["Cd", 1.8, 1.8, 1.78], ["Te", 0.02, -0.01, -3.12], ["Te", -0.02, -3.12, 0.04], ["Cd", -1.81, -1.75, 1.86], ["Te", -3.13, 0.01, 0.02], ["Te", 3.14, -0.01, -0.01], ["Te", 0.0, 3.15, 0.01], ["Te", 0.0, 0.02, 3.16], ["Cd", -1.64, -4.85, -1.61], ["Cd", -1.63, -1.63, -4.84], ["Cd", -4.85, -1.63, -1.61], ["Cd", 1.63, -4.86, 1.66], ["Cd", 4.87, -1.63, 1.65], ["Cd", 1.65, 1.65, -4.86]], "+1": [["Te", -1.48, 1.79, -1.48], ["Te", 1.78, -1.48, -1.51], ["Te", -1.52, -1.48, 1.78], ["Cd", -1.58, -1.64, -1.59], ["Te", 1.61, 1.59, 1.61], ["Cd", -3.22, 0.31, -3.22], ["Cd", -3.28, -3.24, 0.35], ["Cd", 0.35, -3.24, -3.28], ["Cd", 3.44, -3.09, 0.15], ["Cd", 0.14, -3.09, 3.44], ["Cd", 3.44, 0.19, -3.13], ["Cd", -3.13, 0.19, 3.45], ["Cd", -3.13, 3.46, 0.17], ["Cd", 0.16, 3.46, -3.13], ["Cd", 3.3, 3.31, 0.09], ["Cd", 0.09, 3.31, 3.31]]}}}, "notes": {"on all the methods": ["Charges from +5 to −2 were calculated, in a supercell of 54 atoms whose images lie 13.8 Å apart. There, at one mean-value k-point, away from Γ, VASP relaxed 241 defect structures with PBEsol, and then, with r²SCAN+rVV10, the best at each charge that the defect held. A relaxation stops, often at its first step in the second functional, once it is predicted to gain under 4 meV more in the first or 8 meV in the second (16 after its first step), and that gain is counted. One that runs out of steps may have up to 50 meV left. The size correction (after Kumagai and Oba) uses a static permittivity of 10.4. Of the structures in PBEsol, 168 began from random places, at charges of +5, +4, +3, +2, +1, 0 and −1. An earlier best structure at each such charge was also relaxed further in PBEsol, towards a tolerance of 0.2 meV. Where PBEsol left other forms near the best there, the lowest few were relaxed in r²SCAN+rVV10 too. Last, 15 in PBEsol began from the best structure of a nearby charge, which led to a lower state at a charge of −1 and −2. That stage, with its finds carried to nearby charges, lowered the first supercell's own state by 0.58 eV at +2, 0.32 eV at −1 and 0.34 eV at −2. Since the first supercell's size can decide between close structures, eight more of them, at charges of +4, +3, +1 and 0, were relaxed in r²SCAN+rVV10 in a larger one too. No clearly lower state came of that. After all that, two more structures were supplied, since other runs of ours suggested a lower state or a further stable charge. At +1 there was one that we had reached by relaxations, at this charge or others, from a starting structure with the guest in a host atom's place and that atom beside it. At +3 there was one that we had reached by relaxations, at this charge or others, from a structure that our searches by DFT had found for another guest in this crystal. Each was relaxed in r²SCAN+rVV10 in the first supercell and, if it was sound there, in the larger one, which decides. That lowered r²SCAN+rVV10's own state by 0.12 eV at +3 and 0.83 eV at +1. Each form that we had reached so was also tried in PBEsol at any nearby charge where it seemed promising, and only the best were supplied.", "The search was cut short on the side of more negative charges, so one that isn't counted may be stable near the conduction band.", "But for what was supplied, only its likeliest places and some random ones were calculated, so a lower one may have been missed.", "A guest that takes a host atom's site, and leaves that atom between the others, can count as this defect too, but the search often misses such forms. The values aren't compared with those of the two as separate defects, which may cost less.", "Only the nearest neighbours are listed, so longer bonds may be left out.", "Every value leaves out spin–orbit coupling, which in r²SCAN+rVV10 narrows the host's gap by 0.26 eV (22%). It is strong in the 5d shell of Ta, so any level or spin that involves that shell is less sure.", "The host was relaxed with its symmetry kept. On a coarser k-mesh that both codes took, VASP's gap with the supercell's PAW files differs from our DFT code's in HSE06 by −0.092 eV (−5.8%), and in DD-RSH-CAM by −0.060 eV (−3.1%). The conduction-band bottom is set by our DFT code's gap, so depths below it from VASP's cells would change by as much against VASP's own.", "DD-RSH-CAM's share of exact exchange comes from the electronic permittivity in r²SCAN, and wasn't made self-consistent. Fitted to the screening in the random-phase approximation on r²SCAN's bands, its inverse range is 1.14 Å⁻¹.", "The search can still miss a lower structure. In 91 settled defects of a random sample, twelve further random starting structures at each charge that they held lowered the least energy at some Fermi level by over 0.1 eV in 11, in r²SCAN's first supercell. The median of those falls was 0.4 eV (17% of the gap), and the largest 1.9 eV. Counting unstable charges too, 27 of 424 states fell by over 0.1 eV. This record's search had one more round than was tested there, and how often that still misses a structure wasn't measured.", "At a charge of −1 and −2, the search's last stage replaced its earlier state, for a gain of under 0.5 eV. That earlier state could still be the lower in a larger supercell or a hybrid.", "To scale any error here, 0.1 eV is 6.3% of this crystal's gap in HSE06. The tests and other runs of ours that the methods' notes cite mostly used earlier builds of the programs."], "on r²SCAN+rVV10": ["Aligned by the mean electrostatic potential, HSE06's valence-band top lies 0.25 eV below r²SCAN+rVV10's, and its conduction-band bottom 0.15 eV above r²SCAN+rVV10's, whose gap is 1.17 eV with the supercell's settings. Unless it is said below, a deep level stays put while those edges move, so its depth changes by that edge's shift.", "With r²SCAN+rVV10, VASP also relaxed the states that are stable or nearly so in a larger supercell, of 128 atoms whose images lie 18.4 Å apart, and corrected them likewise. That changed their energies by −0.14 eV at +4, +0.04 eV at +3, −0.07 eV at +2, +0.10 eV at +1, +0.14 eV at 0 and +0.11 eV at −1. In that cell they and the perfect crystal were last relaxed with four k-points in place of one, which by itself changed their energies by up to 0.08 eV. The results include those changes, while the structures and the relaxation that follows a capture are the first cell's. Any other charge takes the change of the nearest one that was repeated. Counting from the valence-band top, the first cell alone gave (+3/+2) at 0.46 eV; (+2/+1) at 0.55 eV; (+1/0) not settled. A still larger cell might move (+4/+3), (+3/+2), (+2/+1) and the formation energy by up to as much again, either way.", "The level (+1/0) isn't given: a further electron may well be held like the one before it, but this method can't show how deeply. It isn't known whether the defect can turn negative.", "At a charge of +3, it has 4 Te at 2.66 to 2.76 Å and 1 Cd at 2.86 Å, and one Cd atom has moved 3.1 Å away from it. At a charge of +2, with three unpaired electrons and 91% of the atoms' spin on one Ta, it has 4 Cd at 3.11 Å and 6 Te at 3.12 to 3.16 Å. At a charge of +4, with one unpaired electron and 88% of the atoms' spin on one Ta, it has 4 Te at 2.68 to 2.75 Å. At a charge of +1, with two unpaired electrons and 83% of the atoms' spin on one Ta, it has 4 Te at 2.77 Å and 1 Cd at 2.78 Å, and one Cd atom has moved 3.0 Å away from it.", "At a charge of +2 the defect can capture an electron from the conduction-band bottom, which frees 0.86 eV. The atoms then rearrange, by 49.8 amu^½ Å in mass-weighted distance, and give 1.25 eV to phonons, which is more than that, so it gives off no light. Of that relaxation, 0.07 eV is the correction for the cell's size, mostly for the ions' polarisation beyond it. The motion and its forces are only those within the cell. An atom moves by 1.5 Å or more, even to the nearest copy of the final structure. Any error in HSE06's gap passes into these energies. So this capture's relaxation may include a step from one well to another, which one pair of parabolas doesn't describe, and no phonon energy, Huang–Rhys factor, barrier or width is given. With the atoms held, the captured electron's level lies near its band as the supercell's own run has that, which needn't be at the edge from which these energies count. So it may be mixed with that band's states, which would weaken the forces, and the phonons' energy, the Huang–Rhys factor and any emission's width aren't settled. This isn't the light of a transition within Ta's own d or f shells, which wasn't calculated. In our tests of an earlier version of this method in GaN, emission peaks were 0.15 to 0.9 eV too low, or 4 to 26% of its gap. This capture's relaxation rests on one k-point in the first supercell, and has no usable check on more. The guest has a host atom's site at a charge of +1 but not at +2, so the zero-phonon line and any relaxation energy include that rearrangement, which a capture may not bring about.", "Where Ta has a partly filled d or f shell, its levels are less sure, since r²SCAN misplaces such a shell. That near the valence-band top, and at so high a charge, (+4/+3) may not lie in the gap at all, given the error of the correction for the cell's size.", "These further numbers aren't settled. By r²SCAN+rVV10's own states, at +5, +4, +3, +2, +1, 0, −1 and −2, (+1/0) lies 0.81 eV inside the conduction band.", "These numbers aren't settled, and are only for information. With the Fermi level at the valence-band top, the formation energy came out at 4.22 eV or less at a charge of 0. A bound isn't a run's energy, but that of the next charge with a weakly bound carrier added.", "With the Fermi level at the valence-band top, the formation energy is 6.70 eV at a charge of −1 and 8.92 eV at −2. By these runs those charges are never stable, and in a larger cell the defect may not keep them.", "At a charge of +5, where it isn't stable, the last carriers may be the band's own, which only so small a cell holds near the defect. The size correction reaches 4.0 eV in the first supercell, so the energy at a charge of +5 and +4 is less sure. The level (+4/+3) lies inside r²SCAN's own valence band, and would leave the gap if it moved with that edge to HSE06's.", "The chemical potentials rest on energies at 0 K in r²SCAN+rVV10, by our DFT code, of the elements, the host and any competing phases, each relaxed within its symmetry and searched for lower magnetic states in small cells. Those phases were picked from lists of known and predicted crystals by earlier calculations and learned potentials' estimates, so one may have been missed. Unmeasured cells that seem to be only the host with a little of the guest weren't counted.", "At a charge of +3 and +1 it has in effect taken one Cd's site in the first supercell, so the atom without a site is the host's."], "on HSE06": ["Our DFT code then relaxed the perfect cell and 15 of the defect's structures in HSE06, on the same lattice but without dispersion forces. The perfect cell's atoms hardly moved. The valence-band top is the perfect cell's highest level, moved by HSE06's step from its k-point to the true top, and the gap of 1.6 eV is HSE06's by our DFT code.", "At each structure's end our DFT code searched for a lower electronic state, with the net spin free. The atoms were held in that search, so it can miss a state that is lower only once they have moved. For the states that count it found none more than 0.03 eV lower.", "At a charge of +3 the defect was also relaxed from the structure and spin that it has in DD-RSH-CAM, which gave no clearly lower state that it holds tightly. Last, this hybrid relaxed the defect straight from each supplied structure. At +1 that gave the state that counts, whose gain on relaxing is from there. At +3 that gave no clearly lower state that is counted.", "With r²SCAN+rVV10, VASP also relaxed the states that are stable or nearly so in a larger supercell, of 128 atoms whose images lie 18.4 Å apart, and corrected them likewise. That changed their energies by −0.14 eV at +4, +0.04 eV at +3, −0.07 eV at +2, +0.10 eV at +1, +0.14 eV at 0 and +0.11 eV at −1. In that cell they and the perfect crystal were last relaxed with four k-points in place of one, which by itself changed their energies by up to 0.08 eV. HSE06 wasn't run in that cell, and its energies at those charges are given the same changes. A still larger cell might move a level by up to as much again, either way. Any other charge takes the change of the nearest one that was repeated. But the hybrid's state takes −0.09 eV at +3 instead, which is r²SCAN+rVV10's change for another of its structures or spins.", "As the Fermi level rises through the gap, the defect's charge goes from +4 to +3, then +2, then +1, then 0. (+4/+3) lies 0.15 eV above the valence-band top and 1.42 eV below the conduction-band bottom. (+3/+2) lies 0.16 eV above the valence-band top and 1.41 eV below the conduction-band bottom. (+2/+1) lies 0.95 eV above the valence-band top and 0.62 eV below the conduction-band bottom. (+1/0) isn't settled: at a charge of 0, a further electron may well be held like the one before it, but this method can't show by how much. It isn't known whether the defect can turn negative.", "Counting from the valence-band top, the study from r²SCAN+rVV10's energies, in the same gap, has (+4/+3) at 0.01 eV; (+3/+2) at 0.35 eV; (+2/+1) at 0.72 eV; (+1/0) not settled.", "At a charge of +3, with two unpaired electrons and 72% of the atoms' spin on one Ta, it has 4 Te at 2.73 to 2.78 Å and 2 Cd at 3.20 to 3.33 Å. At a charge of +4, with one unpaired electron and 77% of the atoms' spin on one Ta, it has 4 Te at 2.66 to 2.72 Å. At a charge of +2, with three unpaired electrons and 75% of the atoms' spin on one Ta, it has 4 Cd at 3.11 Å and 6 Te at 3.10 to 3.13 Å. At a charge of +1, with two unpaired electrons and 77% of the atoms' spin on one Ta, it has 1 Cd at 2.77 Å and 4 Te at 2.78 Å, and one Cd atom has moved 3.0 Å away from it.", "The defect's own relaxation in HSE06 gained 0.02 eV at +5, 0.03 eV at +4, 0.05 eV at +3, 0.01 eV at +2, 0.00 eV at +1, 0.02 eV at 0, 0.03 eV at −1 and 0.03 eV at −2.", "At a charge of +1 the defect can capture a hole from the valence-band top, which frees 0.95 eV. The atoms then rearrange, by 49.8 amu^½ Å in mass-weighted distance, and give 0.29 eV to phonons. An atom moves by 1.5 Å or more, even to the nearest copy of the final structure. Any error in HSE06's gap passes into these energies. So this capture's relaxation may include a step from one well to another, which one pair of parabolas doesn't describe, and no phonon energy, Huang–Rhys factor, barrier or width is given. This isn't the light of a transition within Ta's own d or f shells, which wasn't calculated. This hybrid's light, as it's calculated here, wasn't checked against measurement. In r²SCAN+rVV10 a larger supercell with four k-points makes the relaxation energy 144% higher. Neither cell's value is known to be right. This capture's own is the first cell's, so it and the distance, Huang–Rhys factor, barrier and emission that go with it can't be trusted. The zero-phonon line doesn't depend on it. The guest has a host atom's site at a charge of +1 but not at +2, so the zero-phonon line and any relaxation energy include that rearrangement, which a capture may not bring about.", "Where Ta has a partly filled d or f shell, its levels are less sure, since its starting structures and spins come mostly from semilocal functionals, and a hybrid too can misplace such a shell. That near the valence-band top, and at so high a charge, (+4/+3) and (+3/+2) may not lie in the gap at all, given the error of the correction for the cell's size.", "These further numbers aren't settled. By HSE06's own states, at +5, +4, +3, +2, +1, 0, −1 and −2, (+1/0) lies 0.93 eV inside the conduction band.", "The charge +3 is stable by only 0.01 eV, which is within this method's error, so it may not be stable at all.", "At a charge of +1 it has in effect taken one Cd's site in the first supercell, so the atom without a site is the host's."], "on DD-RSH-CAM": ["Our DFT code then relaxed the perfect cell and 15 of the defect's structures in DD-RSH-CAM, on the same lattice but without dispersion forces. The perfect cell's atoms hardly moved. The valence-band top is the perfect cell's highest level, moved by DD-RSH-CAM's step from its k-point to the true top, and the gap of 2.0 eV is DD-RSH-CAM's by our DFT code. DD-RSH-CAM's share of exact exchange falls from 100% at short range to 13% at long range, which is the inverse of the crystal's electronic permittivity, and is half way between at 0.4 Å.", "At each structure's end our DFT code searched for a lower electronic state, with the net spin free. The atoms were held in that search, so it can miss a state that is lower only once they have moved. At a charge of +3 the state that counts is that search's, with two unpaired electrons, and lies 0.34 eV below the state with no net spin from which the search began, which is part of its gain on relaxing.", "At a charge of +3 the defect was also relaxed from the structure and spin that it has in HSE06, which gave no clearly lower state that it holds tightly. Last, this hybrid relaxed the defect straight from each supplied structure. At +3 and +1 that gave the state that counts, whose gain on relaxing is from there.", "With r²SCAN+rVV10, VASP also relaxed the states that are stable or nearly so in a larger supercell, of 128 atoms whose images lie 18.4 Å apart, and corrected them likewise. That changed their energies by −0.14 eV at +4, +0.04 eV at +3, −0.07 eV at +2, +0.10 eV at +1, +0.14 eV at 0 and +0.11 eV at −1. In that cell they and the perfect crystal were last relaxed with four k-points in place of one, which by itself changed their energies by up to 0.08 eV. DD-RSH-CAM wasn't run in that cell, and its energies at those charges are given the same changes. A still larger cell might move a level by up to as much again, either way. Any other charge takes the change of the nearest one that was repeated.", "As the Fermi level rises through the gap, the defect's charge goes from +3 to +2, then +1, then 0. (+3/+2) lies 0.40 eV above the valence-band top and 1.56 eV below the conduction-band bottom. (+2/+1) lies 1.27 eV above the valence-band top and 0.69 eV below the conduction-band bottom. (+1/0) isn't settled: at a charge of 0, a further electron may well be held like the one before it, but this method can't show by how much. It isn't known whether the defect can turn negative.", "Counting from the valence-band top, the study from r²SCAN+rVV10's energies, in HSE06's gap of 1.6 eV, has (+4/+3) at 0.01 eV; (+3/+2) at 0.35 eV; (+2/+1) at 0.72 eV; (+1/0) not settled. That puts (+4/+3) 1.57 eV, (+3/+2) 1.22 eV and (+2/+1) 0.86 eV below HSE06's conduction-band bottom.", "At a charge of +3, with two unpaired electrons and 76% of the atoms' spin on one Ta, it has 4 Te at 2.72 to 2.76 Å and 1 Cd at 3.23 Å, and one Cd atom has moved 3.2 Å away from it. At a charge of +2, with three unpaired electrons and 76% of the atoms' spin on one Ta, it has 6 Te at 3.10 Å and 4 Cd at 3.13 Å. At a charge of +1, with two unpaired electrons and 78% of the atoms' spin on one Ta, it has 4 Te at 2.78 Å and 1 Cd at 2.79 Å, and one Cd atom has moved 3.0 Å away from it.", "At a charge of +5 it can rearrange, but the best such structure that was found misses being stable by 0.38 eV where it comes nearest: it has 4 Te at 2.64 Å.", "The defect's own relaxation in DD-RSH-CAM gained 0.02 eV at +5, 0.04 eV at +4, 0.36 eV at +3, 0.02 eV at +2, 0.01 eV at +1, 0.01 eV at 0, 0.04 eV at −1 and 0.05 eV at −2.", "At a charge of +1 the defect can capture a hole from the valence-band top, which frees 1.27 eV. The atoms then rearrange, by 50.2 amu^½ Å in mass-weighted distance, and give 0.35 eV to phonons. An atom moves by 1.5 Å or more, even to the nearest copy of the final structure. Any error in DD-RSH-CAM's gap passes into these energies. So this capture's relaxation may include a step from one well to another, which one pair of parabolas doesn't describe, and no phonon energy, Huang–Rhys factor, barrier or width is given. This isn't the light of a transition within Ta's own d or f shells, which wasn't calculated. This hybrid's light, as it's calculated here, wasn't checked against measurement. In r²SCAN+rVV10 a larger supercell with four k-points makes the relaxation energy 144% higher. Neither cell's value is known to be right. This capture's own is the first cell's, so it and the distance, Huang–Rhys factor, barrier and emission that go with it can't be trusted. The zero-phonon line doesn't depend on it. The guest has a host atom's site at a charge of +1 but not at +2, so the zero-phonon line and any relaxation energy include that rearrangement, which a capture may not bring about.", "Where Ta has a partly filled d or f shell, its levels are less sure, since its starting structures and spins come mostly from semilocal functionals, and a hybrid too can misplace such a shell.", "These further numbers aren't settled. By DD-RSH-CAM's own states, at +5, +4, +3, +2, +1, 0, −1 and −2, (+1/0) lies 0.87 eV inside the conduction band.", "At a charge of +3 and +1 it has in effect taken one Cd's site in the first supercell, so the atom without a site is the host's."]}, "run_times": ["HSE06 single point, with a search for lower states, in our DFT code (54 atoms): 442 s on 8 vCPUs (AMD EPYC).", "HSE06 relaxation, with a search for lower states, in our DFT code, 14 runs (54 to 55 atoms): 151 to 2,471 s each on 8 vCPUs (AMD EPYC, Intel Xeon).", "HSE06 band edges of the host in our DFT code (2 atoms): 4 s on 16 vCPUs (AMD EPYC).", "DD-RSH-CAM single point, with a search for lower states, in our DFT code (54 atoms): 529 s on 8 vCPUs (AMD EPYC).", "DD-RSH-CAM relaxation, with a search for lower states, in our DFT code, 14 runs (54 to 55 atoms): 184 to 2,472 s each on 8 vCPUs (AMD EPYC, Intel Xeon).", "DD-RSH-CAM band edges of the host in our DFT code (2 atoms): 7 s on 16 vCPUs (AMD EPYC).", "HSE06 relaxation, with a search for lower states, in our DFT code, 3 runs (55 atoms): 21 to 42 s each on one H100.", "HSE06 single point, with a search for lower states, in our DFT code (55 atoms): 16 s on one H100.", "DD-RSH-CAM relaxation, with a search for lower states, in our DFT code, 3 runs (55 atoms): 29 to 65 s each on one H100.", "DD-RSH-CAM single point, with a search for lower states, in our DFT code (55 atoms): 29 s on one H100.", "HSE06 single point of a reference in our DFT code (1 atoms): 13 s on 8 vCPUs (AMD EPYC).", "r²SCAN+rVV10 single point, with a search for lower states, in our DFT code, 5 runs (54 to 55 atoms): 55 to 459 s each on 8 vCPUs (AMD EPYC, AMD EPYC 9755, Intel Xeon).", "r²SCAN+rVV10 single point of a reference in our DFT code (1 atoms): 4 s on 8 vCPUs (AMD EPYC).", "G₀W₀ of the host in our DFT code (2 atoms): 11 s on 16 vCPUs (AMD EPYC).", "G₀W₀ of a doped supercell in our DFT code (55 atoms): 115 s on 16 vCPUs (AMD EPYC)."]}